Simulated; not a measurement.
{"formula": "Sr2Au2Sb", "space_group": "C2/m", "property": "Bader charges", "method": {"name": "r²SCAN+rVV10, with Bader's analysis of the density", "program": "our DFT code", "known_error": "In our tests on over 100 crystals, our DFT code's and VASP's mean charges of an element differed by 0.01 e in the median, and by about 0.3 e at most, in perchlorates, where our DFT code's match a calculation with all the electrons."}, "notes": ["Sites are numbered by element in the order of the structure's list, and are given only where an element's atoms differ by 0.05 e or more.", "A Bader charge is not an oxidation state: in a salt it's usually smaller, and in an alloy it also counts how the atoms share the space.", "Our own script averages the atoms' charges, and gives any maximum of the density on a bond between two like atoms of a non-metal or metalloid to those atoms.", "Electrons between the atoms, as in an electride, count as an atom's unless the density has a maximum there.", "The values leave out spin–orbit coupling."], "structure": {"cell": {"a": 11.661, "b": 4.574, "c": 12.141, "beta": 117.43}, "sites": [["Sr", "4i", 0.0482, 0, 0.3622], ["Sr", "4i", 0.1941, 0, 0.1005], ["Au", "4i", 0.3726, 0, 0.4153], ["Au", "4i", 0.4738, 0, 0.1062], ["Sb", "4i", 0.2645, 0, 0.6833]], "relaxed_in": "r²SCAN+rVV10", "starting_structure": "a calculated one from the Alexandria database"}, "values": {"mean_charges_e": {"Sr": 1.42, "Au": -1.04, "Sb": -0.77}, "charges_of_unlike_sites_e": {"Au1": -0.87, "Au2": -1.2}, "mean_basin_volumes_Å3": {"Sr": 20.3, "Au": 34.0, "Sb": 35.1}}, "ground_state": {"method": "r²SCAN+rVV10", "program": "our DFT code", "energy_above_hull_meV_per_atom": 96, "magnetic_order": "none"}, "run_times": {"this_property": ["Our DFT code, r²SCAN+rVV10 single point with Bader charges (10 atoms, 384 k-points): 38 s on 16 vCPUs (Intel Xeon)."]}}